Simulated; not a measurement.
{"formula": "CsTlPuTe3", "space_group": "P2_1/m", "property": "Bader charges", "method": {"name": "r²SCAN+rVV10, with Bader's analysis of the density", "program": "our DFT code", "known_error": "In our tests on over 100 crystals, our DFT code's and VASP's mean charges of an element differed by 0.01 e in the median, and by about 0.3 e at most, in perchlorates, where our DFT code's match a calculation with all the electrons."}, "notes": ["Sites are numbered by element in the order of the structure's list, and are given only where an element's atoms differ by 0.05 e or more.", "A Bader charge is not an oxidation state: in a salt it's usually smaller, and in an alloy it also counts how the atoms share the space.", "Our own script averages the atoms' charges, and gives any maximum of the density on a bond between two like atoms of a non-metal or metalloid to those atoms.", "Electrons between the atoms, as in an electride, count as an atom's unless the density has a maximum there.", "The values leave out spin–orbit coupling.", "The remaining notes are on the crystal's structure and ground state.", "A partly filled 5f shell has several states in r²SCAN, and a calculation can end in one that is up to 0.1 eV per atom above the lowest, with another gap and another ranking of the magnetic orders. In our tests, r²SCAN's volumes for metals with moments on plutonium ran from 6% too small to 10% too large.", "The ground state's moments on plutonium are the spins alone, without the orbital moments that spin–orbit coupling brings. The real moments on plutonium, and their order, may be quite different, and in many such metals they vanish.", "DFT can miss strong correlation in the 5f bands of plutonium, so the real states at the Fermi level may be quite different.", "r²SCAN+rVV10 can give a metal moments that are too large, or that the real one lacks, and can choose the wrong order."], "caution": "The crystal's structure or ground state is in some doubt; see the notes after the results.", "values": {"mean_charges_e": {"Cs": 0.78, "Tl": 0.27, "Pu": 1.6, "Te": -0.88}, "charges_of_unlike_sites_e": {"Te1": -0.97, "Te2": -1.0, "Te3": -0.67}, "mean_basin_volumes_Å3": {"Cs": 40.1, "Tl": 30.3, "Pu": 22.5, "Te": 48.1}}, "structure": {"cell": {"a": 10.357, "b": 4.454, "c": 10.697, "beta": 105.66}, "sites": [["Cs", "2e", 0.1818, 0.25, 0.2239], ["Tl", "2e", 0.1174, 0.25, 0.5526], ["Pu", "2e", 0.6478, 0.25, 0.1568], ["Te", "2e", 0.1418, 0.25, 0.8422], ["Te", "2e", 0.561, 0.25, 0.8567], ["Te", "2e", 0.6785, 0.25, 0.4501]], "relaxed_in": "r²SCAN+rVV10", "starting_structure": "a calculated one from the Alexandria database"}, "ground_state": {"method": "r²SCAN+rVV10", "program": "our DFT code", "energy_above_hull_meV_per_atom": 66, "magnetic_order": "ferromagnetic", "kind_of_order_is_decided_in_this_method": false}, "notes_on_the_results": {"notes": ["The remaining notes are on the crystal's structure and ground state.", "The magnetic order is undecided, since an order that lay near or below parallel spins in rougher runs has no final run on this structure.", "A distortion to a lower symmetry strains the crystal by up to 0.5% and shifts atoms by up to 0.02 Å, which is averaged out in the structure that is given."]}, "run_times": {"this_property": ["Our DFT code, r²SCAN+rVV10 single point with Bader charges, with its SCF unconverged (24 atoms, 96 k-points, spin-polarised): 37 min on 16 vCPUs (Intel Xeon).", "Our DFT code, r²SCAN+rVV10 single point with Bader charges (24 atoms, 96 k-points, spin-polarised): 50 min on 32 vCPUs (Intel Xeon).", "Together these used 37 vCPU-hours."]}}